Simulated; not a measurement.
{"what": "The passage of one Ta atom through monolayer 1H-TaS₂ with O in place of one S of the upper face.", "series": ["Metals through monolayer 1H-TaS₂ with O in place of one S of the upper face (the metal changes)", "Ta through openings in monolayer 1H-TaS₂ (the opening changes)", "Ta through sheets with O in place of one chalcogen of the upper face (the sheet changes)"], "method": "Plane-wave PAW DFT in our DFT code, with a smooth cutoff about 540 eV, Gaussian smearing of 0.1 eV, a dipole correction and a search for lower electronic states at each minimum and top. Structures, and every value that names no other method, are from rev-vdW-DF2 on a shifted 2×2 k-mesh, at its own lattice constant. The values of r²SCAN+rVV10, RPBE are single points at those structures, and not their own minima or saddles. RPBE has no dispersion. In our tests r²SCAN+rVV10 made cells of this sheet magnetic with no guest, which is probably false and makes that method's values noisy. Each value under energies includes the change that rev-vdW-DF2 gave on a shifted 4×4 k-mesh. The periodic cell is neutral, with one guest, and the sheet free-standing, with no substrate, metal film or field. Energies are static, with no zero-point or thermal terms, and with collinear spin and no spin–orbit coupling.", "search": "The learned potential PET-MAD-S 1.6 proposed the structures: it dropped the atom on up to ten spots of each face (or of one, where they're alike) and put it at 16 random places in the sheet, all within 2.5 Å of the defect's middle, and relaxed 14 ways through, of which 3 had their minima relaxed in DFT. The minima and tops given here were then relaxed in rev-vdW-DF2, with every atom free and the cell fixed, the tops by a climbing elastic band. The atom was also dropped into the widest channel in rev-vdW-DF2 itself. The path is the lowest over all those hops, which may be joined through copies by symmetry. Hops that looked far lower than the highest weren't climbed. No path was tried on which the atom stays behind in place of one of the sheet's, so a lower route may exist.", "lab_check": "The barriers are unchecked, as we found no measured one for a metal's passage through a known opening. Against related measurements, mostly on supported sheets or bulk crystals, r²SCAN+rVV10 missed two of our marks. Taking a top under the free atom's energy plus 0.3 eV as passable, it gave 4 of 5 reported outcomes (3 of them inferred with DFT's help), but not the only one that was blocked, Au at bilayer silica. For K on graphene it gave a binding 46% (0.46 eV) stronger, and a height just over 7% lower, than those on graphite, against marks of 25% and 7%. It met our marks on 6 bond lengths in graphene's holes (1.2% off on average; 4 are EXAFS fits of N-doped carbon powders) and on adatoms' sites and magnetism (5 of 6 right, but not Co's site).", "known_errors": "The search can miss a lower path or minimum. A second one, with other random starts and twice the effort, moved 5 of 58 random cases' barriers by over 0.1 eV: one down by 0.4 eV (53%), and four up by 8 to 14%. Another learned potential led DFT to a barrier over 0.1 eV lower in 2 of 27 (by 4 to 5%), and to such a deeper minimum in 1 of 28 (by 7% of its binding). Cells about twice as large moved 10 barriers by 0.05 eV on average (1.5% of their mean, but 45% of the smallest), and their binding energies by up to 7%, though the cases that depend most on the k-mesh weren't among them. In 4 cases VASP, on the same structures, differed by up to 0.02 eV in the barrier (at most 8%) and up to 0.13 eV in the binding energy (29% of that one).", "definitions": "A minimum counts if the guest has pulled none of the sheet's atoms from its place and lies within 3.3 Å of the defect's axis, or else only where no other was found. A landing is the lowest such one that an atom dropped from that side relaxed into, which can lie within the sheet, or at which the proposed paths stopped at over 2.1 Å from the middle on that side, if the way from there has the same top. A barrier is the path's top over that landing, so it leaves out the energy to get away again afterwards. The binding energy is the free atom's and the empty sheet's, less that of the deepest minimum that counts, which needn't lie on the path. A height is over the sheet's middle plane, as that lies about the atom. The solid metal is bcc Ta.", "empty_sheet": {"cell": "Ta16O1S31", "unstrained_lattice_constant_A": 3.325, "faces_are_alike": false, "widest_straight_channel_radius_to_the_nuclei_A": 1.86, "cell_moment_muB": {"rev-vdW-DF2": 0.0, "r²SCAN+rVV10": 0.16, "RPBE": 0.0}, "work_function_of_the_upper_face_eV": 6.12, "about": "This is the lowest form that was found from starts near the plain cut. One whose atoms have hopped to other sites could be lower.", "largest_move_as_the_opening_relaxed_A": 0.2}, "free_atom_moment_muB": {"rev-vdW-DF2": 3.0, "r²SCAN+rVV10": 3.0, "RPBE": 3.0}, "energies": {"barrier_from_above_eV": {"rev-vdW-DF2": 2.53, "r²SCAN+rVV10": 2.58, "RPBE": 2.41}, "barrier_from_below_eV": {"rev-vdW-DF2": 2.69, "r²SCAN+rVV10": 2.92, "RPBE": 2.71}, "binding_energy_eV": {"rev-vdW-DF2": 7.9, "r²SCAN+rVV10": 7.84, "RPBE": 7.04}, "top_over_the_free_atom_eV": {"rev-vdW-DF2": -5.2, "r²SCAN+rVV10": -4.92, "RPBE": -4.33}, "deepest_minimum_over_the_solid_metal_eV": {"rev-vdW-DF2": 0.36}, "top_over_the_solid_metal_eV": {"rev-vdW-DF2": 3.05}, "deepest_minimum_over_an_adatom_on_the_perfect_sheet_eV": {"rev-vdW-DF2": -0.56, "r²SCAN+rVV10": -0.89, "RPBE": -0.66}, "top_over_an_adatom_on_the_perfect_sheet_eV": {"rev-vdW-DF2": 2.13, "r²SCAN+rVV10": 2.03, "RPBE": 2.05}}, "rates": {"about": "log₁₀ of the passages a second of an atom at the upper landing, by Arrhenius's law with an assumed, and not calculated, attempt frequency of 10¹³ per second. It leaves out getting away on the far side, and the atom's leaving by easier ways.", "at_100_C": {"rev-vdW-DF2": -21.2, "r²SCAN+rVV10": -21.8, "RPBE": -19.5, "spread_in_decades": 2.3}, "at_400_C": {"rev-vdW-DF2": -5.9, "r²SCAN+rVV10": -6.3, "RPBE": -5.0, "spread_in_decades": 1.3}}, "landing_from_above": {"height_A": 2.06, "nearest_neighbours_A": {"O": [1.92], "S": [2.33, 2.33], "Ta": [2.74, 2.77, 3.16]}, "guest_hirshfeld_moment_muB": 0.0, "guest_bader_charge_e": 1.32, "largest_move_of_a_sheet_atom_A": 0.23, "cell_moment_muB": {"rev-vdW-DF2": 0.0, "r²SCAN+rVV10": 1.65, "RPBE": 0.0}, "work_function_of_the_upper_face_eV": 5.39}, "landing_from_below": {"nearest_neighbours_A": {"S": [2.31, 2.31, 2.32], "Ta": [2.62, 3.54, 3.54, 3.57, 3.58, 3.6]}, "guest_hirshfeld_moment_muB": 0.0, "guest_bader_charge_e": 1.31, "sheet_bonds_opened": ["S–Ta from 2.51 to 3.68 Å", "S–Ta from 2.50 to 3.90 Å", "S–Ta from 2.48 to 3.88 Å"], "largest_move_of_a_sheet_atom_A": 1.2, "cell_moment_muB": {"rev-vdW-DF2": 0.0, "r²SCAN+rVV10": 1.13, "RPBE": 0.0}, "work_function_of_the_upper_face_eV": 5.8}, "top_of_the_path": {"height_A": 1.0, "nearest_neighbours_A": {"O": [1.85], "S": [2.43, 2.47, 2.5], "Ta": [2.76, 2.93, 3.16, 3.31]}, "guest_hirshfeld_moment_muB": 0.0, "guest_bader_charge_e": 1.72, "sheet_bonds_opened": ["O–Ta from 2.10 to 3.75 Å", "O–Ta from 2.07 to 3.85 Å", "S–Ta from 2.51 to 3.34 Å", "S–Ta from 2.50 to 4.09 Å"], "sheet_bonds_made": ["S–Ta from 4.25 to 2.57 Å"], "largest_move_of_a_sheet_atom_A": 1.41, "cell_moment_muB": {"rev-vdW-DF2": 0.0, "r²SCAN+rVV10": 0.64, "RPBE": 0.0}, "work_function_of_the_upper_face_eV": 5.67, "energy_of_bending_the_sheet_alone_eV": 7.05}, "path": {"about": "From above to below, in rev-vdW-DF2, without the finer mesh. Energies count from the landing from above, and the images' include the smearing's entropy.", "steps": [{"minimum_eV": 0.0, "height_A": 2.06, "nearest_neighbours_A": {"O": [1.92], "S": [2.33, 2.33], "Ta": [2.74, 2.77, 3.16]}}, {"hop": "climbed", "top_eV": 0.06, "images_height_A": [2.06, 2.05, 2.03, 1.99, 1.95], "images_eV": [0.0, 0.01, 0.04, 0.06, 0.05], "images_cell_moment_muB": [0, 0, 0, 0, 0]}, {"minimum_eV": 0.05, "height_A": 1.95, "nearest_neighbours_A": {"O": [1.89], "S": [2.35, 2.44], "Ta": [2.68, 2.81, 3.25]}}, {"hop": "not climbed, as it looked far lower than the highest"}, {"minimum_eV": 0.54, "height_A": 1.38, "nearest_neighbours_A": {"O": [1.85], "S": [2.45, 2.45, 2.58], "Ta": [2.78, 2.78, 3.29, 3.31]}}, {"hop": "climbed", "top_eV": 2.55, "images_height_A": [1.38, 1.43, 1.3, 1.0, 0.69, 0.35, 0.06, -0.08, -0.4], "images_eV": [0.54, 1.1, 2.15, 2.56, 2.1, 2.43, 1.98, 1.23, 0.92], "images_cell_moment_muB": [0, 0, 0, 0, 0, 0, 0, 0, 0], "its_dips_relaxed": [{"minimum_eV": 2.07, "height_A": 0.68, "nearest_neighbours_A": {"O": [1.85], "S": [2.4, 2.48, 2.56, 2.75], "Ta": [2.77, 2.91, 3.13, 3.15]}}]}, {"minimum_eV": 0.92, "height_A": -0.4, "nearest_neighbours_A": {"O": [2.11], "S": [2.37, 2.4, 2.43, 2.51], "Ta": [2.82, 2.97, 3.01, 3.23, 3.43]}}, {"hop": "climbed", "top_eV": 2.0, "images_height_A": [-0.4, -0.65, -0.97, -1.32, -1.86, -1.48, -1.56], "images_eV": [0.92, 1.34, 2.01, 1.58, 0.66, 1.38, 1.43], "images_cell_moment_muB": [0, 0, 0, 0, 0, 0, 0], "its_dips_relaxed": [{"minimum_eV": -0.16, "height_A": -1.86, "nearest_neighbours_A": {"S": [2.31, 2.31, 2.32], "Ta": [2.62, 3.55, 3.56, 3.56, 3.56, 3.58, 3.59]}}]}, {"minimum_eV": 1.44, "height_A": -1.56, "nearest_neighbours_A": {"O": [2.15], "S": [2.3, 2.34, 2.55, 2.7], "Ta": [2.68, 2.73, 3.22, 3.45]}}, {"hop": "climbed", "top_eV": 1.94, "images_height_A": [-1.56, -1.55, -1.64, -1.53, -1.57, -1.58, -1.59], "images_eV": [1.43, 1.77, 1.95, 1.58, 1.45, 1.16, 0.97], "images_cell_moment_muB": [0, 0, 0, 0, 0, 0, 0]}, {"minimum_eV": 0.98, "height_A": -1.59, "nearest_neighbours_A": {"O": [2.22], "S": [2.26, 2.42, 2.42], "Ta": [2.73, 2.73, 3.3, 3.4]}}, {"hop": "not climbed, as it looked far lower than the highest"}, {"minimum_eV": 0.36, "height_A": -2.21, "nearest_neighbours_A": {"S": [2.28, 2.28, 2.28], "Ta": [2.92, 2.93, 2.96]}}, {"hop": "climbed", "top_eV": 0.92, "images_height_A": [-2.21, -2.11, -1.86, -1.88, -1.85], "images_eV": [0.35, 0.46, 0.91, 0.41, -0.17], "images_cell_moment_muB": [0, 0, 0, 0, 0]}, {"minimum_eV": -0.16, "nearest_neighbours_A": {"S": [2.31, 2.31, 2.32], "Ta": [2.62, 3.54, 3.54, 3.57, 3.58, 3.6]}}], "crosses_this_far_from_the_axis_A": 1.5, "higher_paths_tops_eV": [2.72, 2.74]}, "structures": {"about": "Cartesian positions in Å, from rev-vdW-DF2, of the guest and of 24 of the sheet's atoms about its way.", "cell": [[13.302, 0.0, 0.0], [-6.651, 11.52, 0.0], [0.0, 0.0, 17.0]], "empty": ["Ta -1.56 0.92 -0.04", "O 0.02 -0.03 0.97", "S 0.00 0.00 -1.77", "Ta -3.33 3.86 0.03", "S -1.64 2.83 1.54", "S -1.69 2.88 -1.56", "Ta -0.03 -1.82 -0.04", "S 1.62 -2.82 1.55", "S 1.64 -2.88 -1.55", "Ta 1.55 0.95 -0.03", "S 3.25 0.01 1.54", "S 3.32 0.02 -1.54", "Ta 0.03 3.80 -0.02", "S 1.65 2.83 1.56", "S 1.69 2.87 -1.58", "Ta 3.33 -1.94 -0.01", "Ta 5.00 0.95 0.03", "Ta 3.31 3.86 0.02", "Ta -5.01 0.96 0.03", "S -3.26 0.00 1.53", "S -3.33 0.02 -1.54", "Ta -3.29 -1.94 -0.02", "S -1.62 -2.84 1.56", "S -1.64 -2.90 -1.58"], "landing_from_above": ["Ta -0.03 1.44 2.05", "Ta -1.64 0.94 -0.11", "O 0.00 -0.22 1.09", "S 0.00 0.01 -1.71", "Ta -3.38 3.87 0.00", "S -1.76 2.95 1.65", "S -1.66 2.90 -1.54", "Ta 0.01 -1.94 -0.10", "S 1.63 -2.87 1.51", "S 1.68 -2.89 -1.61", "Ta 1.64 0.92 -0.09", "S 3.22 -0.01 1.58", "S 3.36 0.01 -1.58", "Ta 0.00 3.88 0.04", "S 1.74 2.92 1.66", "S 1.66 2.89 -1.53", "Ta 3.30 -1.89 -0.02", "Ta 4.95 0.95 0.05", "Ta 3.37 3.86 0.00", "Ta -4.94 0.96 0.05", "S -3.21 -0.01 1.58", "S -3.36 0.00 -1.59", "Ta -3.29 -1.90 -0.02", "S -1.63 -2.87 1.51", "S -1.68 -2.89 -1.61"], "landing_from_below": ["Ta 1.70 0.96 -1.44", "Ta -1.63 0.92 -0.08", "O -0.22 -0.13 1.11", "S -0.27 -0.16 -1.93", "Ta -3.32 3.84 0.02", "S -1.60 2.81 1.53", "S -1.67 2.88 -1.59", "Ta -0.01 -1.87 -0.08", "S 1.63 -2.79 1.53", "S 1.66 -2.88 -1.59", "Ta 1.46 0.83 1.16", "S 3.52 -0.11 1.76", "S 3.67 -0.17 -1.90", "Ta 0.04 3.83 -0.04", "S 1.66 3.09 1.73", "S 1.68 3.24 -1.87", "Ta 3.34 -1.85 -0.04", "Ta 4.94 0.91 -0.02", "Ta 3.29 3.83 -0.02", "Ta -4.96 0.97 0.01", "S -3.27 0.01 1.54", "S -3.36 0.03 -1.60", "Ta -3.30 -1.89 -0.04", "S -1.63 -2.84 1.52", "S -1.66 -2.92 -1.59"], "top_of_the_path": ["Ta 0.23 1.02 1.30", "Ta -1.95 1.20 -0.64", "O -0.14 -0.62 2.08", "S 0.04 -0.02 -0.89", "Ta -3.32 3.90 -0.10", "S -1.59 2.70 1.38", "S -1.65 3.15 -1.87", "Ta -0.05 -2.04 0.56", "S 1.70 -3.09 1.86", "S 1.57 -2.79 -1.24", "Ta 2.85 1.18 0.46", "S 2.89 -0.32 2.16", "S 3.39 -0.13 -1.44", "Ta 0.02 4.02 -0.07", "S 1.62 3.04 1.77", "S 1.67 2.68 -1.32", "Ta 3.30 -2.00 0.27", "Ta 5.34 1.17 -0.75", "Ta 3.29 4.09 -0.10", "Ta -5.00 1.02 -0.31", "S -3.29 0.07 1.23", "S -3.39 -0.17 -1.91", "Ta -3.39 -1.97 -0.08", "S -1.90 -2.95 1.71", "S -1.52 -2.80 -1.38"]}, "run_times": ["relaxation with rev-vdW-DF2 in our DFT code (3 atoms): 9 s on 8 vCPUs (AMD EPYC).", "starting structures, relaxed by the learned potential PET-MAD-S 1.6 (48 atoms): 43 s on 4 vCPUs (AMD EPYC).", "rev-vdW-DF2 relaxations in our DFT code, with searches for lower electronic states, 24 runs (48 to 49 atoms): 152 to 983 s each on 16 vCPUs (AMD EPYC, AMD EPYC 9755, Intel Xeon).", "a search for resting places and paths, by the learned potential PET-MAD-S 1.6 (49 atoms): 958 s on 8 vCPUs (AMD EPYC).", "rev-vdW-DF2 climbing elastic band in our DFT code, with a search for lower electronic states at its top, 8 runs (49 atoms): 291 to 1,703 s each on 16 vCPUs (AMD EPYC, Intel Xeon).", "single points in our DFT code, with searches for lower electronic states, by rev-vdW-DF2, r²SCAN+rVV10, RPBE, 5 runs (1 to 49 atoms): 95 to 4,009 s each on 16 vCPUs (AMD EPYC, Intel Xeon).", "single points in our DFT code, with searches for lower electronic states, by rev-vdW-DF2 (48 atoms): 404 s on 16 vCPUs (Intel Xeon).", "rev-vdW-DF2 relaxation of the solid metal in our DFT code (1 atoms): 33 s on 8 vCPUs (Intel Xeon)."]}